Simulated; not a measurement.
{"formula": "Hf2Rh9Sn", "space_group": "P4/mmm", "property": "electric field gradients and quadrupole couplings", "method": {"name": "r²SCAN", "program": "dft", "known_error": "In our tests on 74 crystals, 83 quadrupole couplings of various elements lay typically 10% from the measured ones, and within 25% four times in five, though small ones can be far off."}, "notes": ["Spin–orbit coupling is left out, which can move the gradients at and beside Hf and Sn. In our tests it moved some heavy elements' by next to nothing, and Bi's in Bi₂Se₃ by over half."], "caution": "Some of these results are doubtful; see the notes after them.", "values": {"sites": null}, "structure": {"cell": {"a": 3.924, "c": 11.734}, "sites": [["Hf", "2g", 0, 0, 0.3326], ["Rh", "1c", 0.5, 0.5, 0], ["Rh", "2e", 0, 0.5, 0.5], ["Rh", "2h", 0.5, 0.5, 0.3342], ["Rh", "4i", 0, 0.5, 0.1676], ["Sn", "1a", 0, 0, 0]], "relaxed_in": "r²SCAN", "starting_structure": "a guess, made by putting other elements into another crystal's structure, and relaxing or resizing it with learned potentials"}, "ground_state": {"method": "r²SCAN", "program": "dft", "energy_above_hull_meV_per_atom": 2, "magnetic_order": "none"}, "notes_on_the_results": {"notes": ["The gradients are for atoms at rest. Vzz is the tensor's principal value of largest size, in 10²¹ V/m², and η its asymmetry. C_Q is the size of eQVzz/h, for ¹⁷⁷Hf, which has spin 7/2 and Q = +3370 mb (Stone, IAEA, INDC(NDS)-0833, 2021). A site's number counts its element's sites in the structure's order. None is given as a value, since a gradient at Hf didn't settle.", "The gradient at Hf didn't settle, since its Vzz of about −0.33 changes by 0.19 on a coarser mesh of k-points.", "Vzz at other sites: Rh1 −3.03, Rh2 −4.31, Rh3 −5.07, Rh4 −3.33, Sn +1.12.", "At another element's site that isn't called unsure, a coarser mesh of k-points may change the gradient by up to a quarter, or by 0.04 × 10²¹ V/m² where it is small."]}, "run_times": {"this_property": ["r²SCAN single point with electric field gradients (12 atoms, 1,024 k-points): 11 s on 16 vCPUs (AMD EPYC).", "r²SCAN single point with electric field gradients (12 atoms, 486 k-points): 49 s on 4 vCPUs (Intel Xeon).", "Together these used 6.2 vCPU-minutes."]}}